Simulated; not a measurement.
{"formula": "SrU2S5", "space_group": "P2_1/c", "property": "a calculation that gave no result", "of": {"calculation": "harmonic phonons", "settings": {"functional": "r2SCAN", "listed": true}}, "method": {"name": "harmonic phonons, for the crystal as relaxed in r²SCAN", "program": "dft"}, "notes": ["The remaining notes are on the crystal's structure and ground state.", "A partly filled 5f shell has several states in r²SCAN, and a calculation can end in one that is up to 0.1 eV per atom above the lowest, with another gap and another ranking of the magnetic orders.", "The ground state's moments on uranium are the spins alone, without the orbital moments that spin–orbit coupling brings. The real moments on uranium, and their order, may be quite different, or they may vanish.", "r²SCAN puts the filled 5f levels of uranium too high and the empty ones too low, so the real gap may be much wider than r²SCAN's.", "The ground state's band edges weren't searched for again with spin–orbit coupling, so its gap with that may be too wide. The ground state's two gaps alone don't show whether spin–orbit coupling has inverted the bands.", "r²SCAN can choose the wrong magnetic order, or give one to a crystal that really has none."], "structure": {"cell": {"a": 8.287, "b": 7.511, "c": 11.816, "beta": 90.37}, "sites": [["Sr", "4e", 0.007, 0.0435, 0.3282], ["U", "4e", 0.2505, 0.5676, 0.4925], ["U", "4e", 0.4979, 0.5179, 0.1783], ["S", "4e", 0.0375, 0.1746, 0.0808], ["S", "4e", 0.2667, 0.692, 0.7154], ["S", "4e", 0.2749, 0.1641, 0.8117], ["S", "4e", 0.2836, 0.5448, 0.9984], ["S", "4e", 0.4594, 0.1584, 0.1004]], "relaxed_in": "r²SCAN", "starting_structure": "a calculated one from the Materials Project"}, "ground_state": {"method": "r²SCAN", "program": "dft", "energy_above_hull_meV_per_atom": 0, "magnetic_order": "ferromagnetic"}, "notes_on_the_results": {"notes": ["It was stopped before it finished."]}, "run_times": {"this_calculation": ["r²SCAN single point, 25 runs (spin-polarised): from 12 min (32 atoms, 64 k-points) to 3.5 h (64 atoms, 32 k-points) on 16 vCPUs, summing to 40 h.", "r²SCAN single point, 10 runs (spin-polarised): from 50 min to 3.6 h (both of those: 64 atoms, 32 k-points) on 32 vCPUs, summing to 18 h.", "r²SCAN single point, with its SCF unconverged, 289 runs (spin-polarised): from 11 min (32 atoms, 64 k-points) to 3.8 h (64 atoms, 32 k-points) on 16 vCPUs, summing to 319 h.", "Together these used 6310 vCPU-hours."]}}